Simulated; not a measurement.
{"step": "PH2* → PH* + H*", "face": "tetragonal MoSi₂(110)", "about": "Part of a network of reactions for the thermal atomic layer deposition of MoSi2 on itself. The slab was cut from the crystal at rev-vdW-DF2's lattice (a = 3.215, c = 7.867 Å), and is 6.8 Å thick, with its lowest 50% of atoms held and Mo and Si outermost. In rev-vdW-DF2 its surface energy is 8% above that of the lowest face that was tried, (112), at chemical potentials midway between those of the film's equilibria with its two neighbouring solids. In rev-vdW-DF2's tests of this slab with Cl, CO and an adatom, a finer k-mesh than the energies' moved an energy of adsorption by up to 0.005 eV (0.2%), a wider cell (where the site was the same) by 0.007 eV (0.3%), and more held layers by 0.04 eV (2.1%), where the percentages are of those energies' mean size. The film is taken to be this form of the crystal, though it may grow in another, or be amorphous.", "method": "Plane-wave PAW DFT in our DFT code. rev-vdW-DF2 made the structures and vibrations, from starts that learned potentials proposed, and r²SCAN+rVV10, optB88-vdW and RPBE are single points on those structures. optB88-vdW is close kin to rev-vdW-DF2, so their agreement shows little, and RPBE has no dispersion, so it binds large fragments too weakly. A star marks what is adsorbed. Each fragment is alone in its cell on a clean face, where a film that grows is crowded and rough. Energies are electronic, with no zero-point energy unless they say so. The slab is Mo28Si56, with its lowest 42 atoms held, in a cell of 1.25 nm² by 22.5 Å, with a dipole correction. Its k-mesh is 2×2 shifted for structures and 3×3 for energies, which are extrapolated from a Gaussian smearing of 0.2 eV. Each energy had a search for lower electronic states. rev-vdW-DF2's also tested for a magnet, and the other methods have spin only where it found one. Wavenumbers are with the slab held still, so by the reduced mass the stretch of a bond to one of its atoms is too low, by up to about half where that atom is much the lighter. Reactants and products are each at their lowest found, and apart, from runs that aren't among those timed here. Atoms count as bonded within 1.22 times the sum of their covalent radii plus 0.1 Å, and hollows of different stacking aren't told apart.", "search": "The learned potential PET-MAD began 18 scans and 40 guesses with the bonds half made, and refined the lowest, which it also tried at 24 other places. Another learned potential climbed from 32 copies of the lowest tops. DFT tried 2 of the lowest paths, and a lower one may exist. Moves between sites and conformers are taken to be faster than the step. One calculator jumped between all these structures, which is the likely cause of any warning on its trajectory's energy.", "known_errors": ["Against 15 barriers of small molecules on Ru, Rh, Ir and NiAl, derived from measurements (three are those of functionals that match molecular beams, one of them RPBE), the mean absolute error was 0.41 eV (46% of the mean size) in rev-vdW-DF2, 0.50 (55%) in r²SCAN+rVV10, 0.35 (39%) in optB88-vdW and 0.16 (18%) in RPBE. On average rev-vdW-DF2 put the 7 from the gas 0.56 eV (77%) too low, the 5 splittings on the surface 0.29 eV (31%) too low and the 3 recombinations 0.28 eV (22%) too high. In rev-vdW-DF2, 29 differences between them of over 0.2 eV (0.87 on average) were 58% off, and 86% had the right sign. So rev-vdW-DF2 missed our pass mark (0.2 eV and 25%, with differences under 50% off and 85% right in sign). RPBE met it. Trends between faces are barely tested. No measured case had a halogen, a precursor or a large ligand, or was on Mo or a silicide.", "A random 162 steps were searched again on PET-MAD alone, about three times as hard and from another seed. In rev-vdW-DF2 its top was over 0.1 eV lower (about 14% of a typical barrier) in 24, and that much higher in 11. Only 10 of the lower ones were converged saddles that lead to the products, and those were at most 0.5 eV lower.", "As a test of the program alone, VASP made r²SCAN+rVV10 single points on the same structures for 1099 steps of smaller fragments without spin. Its barriers differed from our DFT code's by a mean 0.004 eV (0.6% of their mean size), and by at most 0.03."], "outcome": "The top is a saddle that was converged on DFT's forces, with a negative curvature along its mode. DFT relaxations from its two sides gave the structures before and after it. Those could stop at 0.05 eV/Å, so either may be a shelf and no true minimum. The saddle's mode hardly changes the reacting P–H distance, so it's mainly another motion, such as a turn, a slide or an approach to the slab.", "top_above_the_reactants_eV": {"rev-vdW-DF2": 0.61, "r²SCAN+rVV10": 0.65, "optB88-vdW": 0.6, "RPBE": 0.59, "range": "0.06 eV, 10% of their mean size (0.05 eV without RPBE)"}, "reaction_energy_eV": {"rev-vdW-DF2": -0.28, "r²SCAN+rVV10": -0.36, "optB88-vdW": -0.24, "RPBE": -0.19, "range": "0.17 eV, 64% of their mean size (0.12 eV without RPBE)", "signs": "agree"}, "rates": {"about": "By transition-state theory, at kT/h over the highest in free energy of the top and the two sides, with no tunnelling, diffusion or count of equivalent paths. Where two fragments meet, a constant is per site, and is to be multiplied by both coverages. The adsorbate's atoms vibrate harmonically on a rigid slab, with imaginary modes and those under 50 cm⁻¹ raised to that, which understates the entropy of what is loosely bound.", "°C": [200, 300, 400], "forward": {"rev-vdW-DF2_zero_point_change_to_the_top_eV": -0.06, "rev-vdW-DF2_prefactor_over_the_top_at_300_°C_per_s": "2.9e+13", "log10_rate_constant_per_s": {"rev-vdW-DF2": [7.6, 8.7, 9.5], "r²SCAN+rVV10": [7.2, 8.3, 9.1], "optB88-vdW": [7.6, 8.7, 9.5], "RPBE": [7.8, 8.8, 9.6], "range": [0.6, 0.5, 0.5], "range_without_RPBE": [0.4, 0.4, 0.4]}}, "backward": {"rev-vdW-DF2_zero_point_change_to_the_top_eV": 0.05, "rev-vdW-DF2_prefactor_over_the_top_at_300_°C_per_s": "7.6e+12", "log10_rate_constant_per_s": {"rev-vdW-DF2": [2.9, 4.7, 5.9], "r²SCAN+rVV10": [1.6, 3.6, 5.0], "optB88-vdW": [3.4, 5.1, 6.2], "RPBE": [4.0, 5.6, 6.7], "range": [2.4, 2.0, 1.7], "range_without_RPBE": [1.8, 1.5, 1.2]}}}, "in_rev-vdW-DF2": {"apart": {"PH2*": "P to 1 Mo and 1 Si", "H*": "H to 1 Mo", "PH*": "P to 2 Mo and 2 Si"}, "along_the_path": {"before": {"eV_against_the_top_on_the_structures_mesh": -0.6, "parting_P1–H2_Å": 1.43, "bonded": "P to 1 Mo and 1 Si"}, "top": {"eV_against_the_top_on_the_structures_mesh": 0.0, "parting_P1–H2_Å": 1.44, "bonded": "P to 1 Mo and 1 Si"}, "after": {"eV_against_the_top_on_the_structures_mesh": -0.41, "parting_P1–H2_Å": 2.58, "bonded": "P to 1 Mo and 1 Si; H to 1 Mo"}}, "at_the_top": {"bonds_to_the_slab_Å": {"P1–Si(s)": [2.34], "P1–Mo(s)": [2.72]}, "own_bonds_Å": {"P1–H2": 1.44, "P1–H3": 1.43}, "bader_charge_e": -0.43, "bader_charges_e": {"P1": 0.39, "H2": -0.4, "H3": -0.43}, "work_function_eV": {"clean": 4.45, "with_it": 4.4}, "d_band_centre_of_the_bonded_atoms_when_clean_eV": -0.11, "largest_move_of_a_slab_atom_Å": 0.12, "wavenumbers_cm-1": "468i 91 131 207 354 538 957 2171 2289", "structure_Å": "P1 0.00 0.00 2.15; H2 -0.09 -1.42 2.39; H3 -1.25 0.47 2.65; Si(s) 0.79 0.79 0.09; Mo(s) -0.93 -1.28 -0.06"}}, "run_times": ["a search for a fragment's poses with the learned potential PET-MAD (87 atoms): 121 s on 16 vCPUs (AMD EPYC).", "a search for a step's saddles with the learned potential PET-MAD (87 atoms): 934 s on 16 vCPUs (AMD EPYC).", "rev-vdW-DF2 search for a saddle and its ends in our DFT code, with the learned potential PET-MAD choosing the steps, 2 runs (87 atoms): 555 to 583 s each on 16 vCPUs (AMD EPYC).", "rev-vdW-DF2 relaxation of a slab in our DFT code (84 atoms): 23 s on 16 vCPUs (AMD EPYC).", "rev-vdW-DF2 single point on a slab in our DFT code, with a search for lower electronic states, 3 runs (84 to 87 atoms): 35 to 324 s each on 16 vCPUs (AMD EPYC, Intel Xeon).", "r²SCAN+rVV10 single point on a slab in our DFT code, with a search for lower electronic states, 2 runs (84 to 87 atoms): 186 to 251 s each on 16 vCPUs (AMD EPYC, Intel Xeon).", "optB88-vdW single point on a slab in our DFT code, with a search for lower electronic states, 2 runs (84 to 87 atoms): 38 to 63 s each on 16 vCPUs (AMD EPYC, Intel Xeon).", "RPBE single point on a slab in our DFT code, with a search for lower electronic states, 2 runs (84 to 87 atoms): 31 to 101 s each on 16 vCPUs (AMD EPYC, Intel Xeon).", "searches for saddles and their ends with a learned potential, and not DFT (87 atoms): 23 s on one shared H100.", "rev-vdW-DF2 force constants of an adsorbate by finite differences in our DFT code (87 atoms): 361 s on 16 vCPUs (Intel Xeon)."]}